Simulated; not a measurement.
{"formula": "LiBr7", "space_group": "P-1", "property": "electric field gradients and quadrupole couplings", "method": {"name": "r²SCAN+rVV10", "program": "dft", "known_error": "In our tests on 74 crystals, 83 quadrupole couplings of various elements lay typically 10% from the measured ones, and within 25% four times in five, though small ones can be far off."}, "notes": ["The gradients are for atoms at rest. Vzz is the tensor's principal value of largest size. A coupling is the size of eQVzz/h, for the isotope's tabulated quadrupole moment Q (Stone, IAEA, INDC(NDS)-0833, 2021). A site's number counts its element's sites in the structure's order.", "The remaining notes are on the crystal's structure and ground state.", "The gap of a halide in r²SCAN+rVV10 is typically 25 to 35% too narrow, by our tests."], "caution": "Some of these results are doubtful; see the notes after them.", "values": {"sites": {"Li": {"Vzz_1e21_V_per_m2": -0.107, "asymmetry": 0.32, "isotope": "7Li", "quadrupole_coupling_size_MHz": 0.103, "highest_NQR_line_MHz": 0.053}, "Br1": {"Vzz_1e21_V_per_m2": 57.4, "asymmetry": 0.05, "Vzz_axis": "towards a neighbouring Br", "isotope": "79Br", "quadrupole_coupling_size_MHz": 429, "highest_NQR_line_MHz": 214}, "Br2": {"Vzz_1e21_V_per_m2": 108, "asymmetry": 0.1, "Vzz_axis": "towards a neighbouring Br", "isotope": "79Br", "quadrupole_coupling_size_MHz": 810, "highest_NQR_line_MHz": 406}, "Br3": {"Vzz_1e21_V_per_m2": -50.4, "asymmetry": 0.2, "Vzz_axis": "at 90° to its shortest bond (to Br)", "isotope": "79Br", "quadrupole_coupling_size_MHz": 377, "highest_NQR_line_MHz": 190}, "Br4": {"Vzz_1e21_V_per_m2": 104, "asymmetry": 0.12, "Vzz_axis": "along a (towards a neighbouring Br)", "isotope": "79Br", "quadrupole_coupling_size_MHz": 779, "highest_NQR_line_MHz": 390}, "Br5": {"Vzz_1e21_V_per_m2": 79.7, "asymmetry": 0.19, "Vzz_axis": "along c (towards a neighbouring Br)", "isotope": "79Br", "quadrupole_coupling_size_MHz": 595, "highest_NQR_line_MHz": 299}, "Br6": {"Vzz_1e21_V_per_m2": 111, "asymmetry": 0.05, "Vzz_axis": "along c (towards a neighbouring Br)", "isotope": "79Br", "quadrupole_coupling_size_MHz": 828, "highest_NQR_line_MHz": 414}, "Br7": {"Vzz_1e21_V_per_m2": 56.7, "asymmetry": 0.83, "Vzz_axis": "along a (towards a neighbouring Br)", "isotope": "79Br", "quadrupole_coupling_size_MHz": 424, "highest_NQR_line_MHz": 235}}}, "structure": {"cell": {"a": 8.337, "b": 7.559, "c": 8.612, "alpha": 96.98, "beta": 101.01, "gamma": 66.23}, "sites": [["Li", "2i", 0.2066, 0.4757, 0.1486], ["Br", "2i", 0.0648, 0.2256, 0.9684], ["Br", "2i", 0.0973, 0.2384, 0.2659], ["Br", "2i", 0.1454, 0.2483, 0.573], ["Br", "2i", 0.1739, 0.7377, 0.4177], ["Br", "2i", 0.464, 0.7588, 0.8181], ["Br", "2i", 0.4638, 0.7526, 1.0969], ["Br", "2i", 0.5304, 0.2552, 0.5796]], "relaxed_in": "r²SCAN+rVV10", "starting_structure": "a calculated one from the Open Quantum Materials Database"}, "ground_state": {"method": "r²SCAN+rVV10", "program": "dft", "energy_above_hull_meV_per_atom": 38, "magnetic_order": "none"}, "notes_on_the_results": {"notes": ["By Löwdin's projections, Br2's p orbital along the axis of Vzz holds 1.08 electrons, and the two across it 1.97 each on average; Br4's p orbital along the axis of Vzz holds 1.09 electrons, and the two across it 1.96 each on average; Br6's p orbital along the axis of Vzz holds 1.06 electrons, and the two across it 1.98 each on average. These counts move charge from anions to cations, so they compare only between sites with like neighbours, and to about 0.03 electron. In our tests such counts followed large changes of a gradient, but not always those of about 10%.", "Where the asymmetry is near 1, Vzz's sign and axis say little.", "The remaining notes are on the crystal's structure and ground state.", "The crystal's relaxation moved far from the starting structure."]}, "run_times": {"this_property": ["r²SCAN+rVV10 single point with electric field gradients (16 atoms, 100 k-points): 16 s on 16 vCPUs (Intel Xeon).", "r²SCAN+rVV10 single point (16 atoms, 100 k-points): 30 s on 16 vCPUs (Intel Xeon).", "Together these used 12 vCPU-minutes."]}}